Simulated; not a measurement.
{"formula": "Ca2La2MgTi3O12", "space_group": "P1", "property": "Raman spectrum", "method": {"name": "harmonic modes at Γ, from force constants, Born charges and Raman tensors by perturbation theory in r²SCAN, with Placzek's formula for a powder's areas at 532 nm and 300 K, off resonance", "program": "The DFT code, with our own scripts for the modes, their symmetries and their areas", "known_error": "In our tests on 40 insulators, half of 110 measured Raman lines were met within 1.4%, and nine in ten within 7%; the line of largest area was the one that is measured strongest in 8 of 10 crystals (whose spectra we took from memory), and no efficiency was set against a measured one."}, "notes": ["Strongest means of largest area. Widths aren't calculated, and a narrow line may stand taller.", "Only a few kinds of bond are examined in naming a mode's motion, so it may also stretch others.", "Polar modes are given at their transverse frequencies, with only the Raman area that is scattered within about 15 cm⁻¹ of those. Their longitudinal and oblique waves scatter at other frequencies, and are left out of the lines, the total and the shares.", "Stability away from Γ wasn't calculated.", "The remaining notes are on the crystal's structure and ground state.", "The gap in r²SCAN is typically 20 to 30% too narrow, by our tests."], "caution": "Some of these results are doubtful; see the notes after them.", "values": {"lines_allowed_by_symmetry": 57, "strongest_line_cm-1": 74, "strongest_line_percent_of_area": 19, "strongest_line_efficiency_1e-9_per_cm_per_sr": 550, "total_efficiency_1e-9_per_cm_per_sr": 2900, "lines": [{"frequency_cm-1": 74, "symmetry": "A", "area_percent_of_strongest": 100, "kinetic_energy_and_motion": "Ti 39%, La 35%, O 24%; stretches Ti–O"}, {"frequency_cm-1": 95, "symmetry": "A", "area_percent_of_strongest": 21, "kinetic_energy_and_motion": "La 65%, Ti 23%"}, {"frequency_cm-1": 102, "symmetry": "A", "area_percent_of_strongest": 22, "kinetic_energy_and_motion": "La 73%"}, {"frequency_cm-1": 105, "symmetry": "A", "area_percent_of_strongest": 12, "kinetic_energy_and_motion": "La 63%"}, {"frequency_cm-1": 115, "symmetry": "A", "area_percent_of_strongest": 15, "kinetic_energy_and_motion": "Ti 47%, O 39%; stretches Ti–O"}, {"frequency_cm-1": 128, "symmetry": "A", "area_percent_of_strongest": 41, "kinetic_energy_and_motion": "O 56%, La 16%"}, {"frequency_cm-1": 146, "symmetry": "A", "area_percent_of_strongest": 40, "kinetic_energy_and_motion": "O 55%, Ti 19%"}, {"frequency_cm-1": 154, "symmetry": "A", "area_percent_of_strongest": 5, "kinetic_energy_and_motion": "Ca 67%"}, {"frequency_cm-1": 159, "symmetry": "A", "area_percent_of_strongest": 11, "kinetic_energy_and_motion": "O 47%, Ca 23%, La 16%"}, {"frequency_cm-1": 162, "symmetry": "A", "area_percent_of_strongest": 9, "kinetic_energy_and_motion": "O 34%, La 32%, Ti 24%"}, {"frequency_cm-1": 163, "symmetry": "A", "area_percent_of_strongest": 8, "kinetic_energy_and_motion": "La 52%, O 20%, Ti 15%"}, {"frequency_cm-1": 165, "symmetry": "A", "area_percent_of_strongest": 24, "kinetic_energy_and_motion": "O 47%, Ca 24%, Ti 15%"}, {"frequency_cm-1": 172, "symmetry": "A", "area_percent_of_strongest": 8, "kinetic_energy_and_motion": "Ca 41%, O 31%, La 16%"}, {"frequency_cm-1": 173, "symmetry": "A", "area_percent_of_strongest": 2, "kinetic_energy_and_motion": "Ca 39%, O 35%, Ti 17%"}, {"frequency_cm-1": 178, "symmetry": "A", "area_percent_of_strongest": 8, "kinetic_energy_and_motion": "O 56%, Ca 18%"}, {"frequency_cm-1": 196, "symmetry": "A", "area_percent_of_strongest": 6, "kinetic_energy_and_motion": "Ca 54%, O 30%"}, {"frequency_cm-1": 204, "symmetry": "A", "area_percent_of_strongest": 15, "kinetic_energy_and_motion": "O 49%, Ca 43%"}, {"frequency_cm-1": 209, "symmetry": "A", "area_percent_of_strongest": 19, "kinetic_energy_and_motion": "Ca 41%, O 31%, La 18%"}, {"frequency_cm-1": 231, "symmetry": "A", "area_percent_of_strongest": 11, "kinetic_energy_and_motion": "O 41%, Ca 32%, Ti 19%"}, {"frequency_cm-1": 234, "symmetry": "A", "area_percent_of_strongest": 8, "kinetic_energy_and_motion": "Ca 50%, O 40%"}, {"frequency_cm-1": 247, "symmetry": "A", "area_percent_of_strongest": 4, "kinetic_energy_and_motion": "O 79%, Ti 15%"}, {"frequency_cm-1": 263, "symmetry": "A", "area_percent_of_strongest": 2, "kinetic_energy_and_motion": "O 83%"}, {"frequency_cm-1": 271, "symmetry": "A", "area_percent_of_strongest": 2, "kinetic_energy_and_motion": "O 82%"}, {"frequency_cm-1": 283, "symmetry": "A", "area_percent_of_strongest": 3, "kinetic_energy_and_motion": "O 85%"}, {"frequency_cm-1": 295, "symmetry": "A", "area_percent_of_strongest": 2, "kinetic_energy_and_motion": "O 62%, Ti 28%"}, {"frequency_cm-1": 297, "symmetry": "A", "area_percent_of_strongest": "<1", "kinetic_energy_and_motion": "O 46%, Mg 34%, Ti 18%"}, {"frequency_cm-1": 309, "symmetry": "A", "area_percent_of_strongest": 6, "kinetic_energy_and_motion": "O 91%"}, {"frequency_cm-1": 321, "symmetry": "A", "area_percent_of_strongest": 1, "kinetic_energy_and_motion": "O 86%"}, {"frequency_cm-1": 331, "symmetry": "A", "area_percent_of_strongest": 2, "kinetic_energy_and_motion": "O 64%, Ti 22%"}, {"frequency_cm-1": 333, "symmetry": "A", "area_percent_of_strongest": 5, "kinetic_energy_and_motion": "O 80%"}, {"frequency_cm-1": 342, "symmetry": "A", "area_percent_of_strongest": 1, "kinetic_energy_and_motion": "O 96%"}, {"frequency_cm-1": 347, "symmetry": "A", "area_percent_of_strongest": 2, "kinetic_energy_and_motion": "O 71%, Ti 16%"}, {"frequency_cm-1": 350, "symmetry": "A", "area_percent_of_strongest": 1, "kinetic_energy_and_motion": "O 46%, Mg 33%, Ti 19%"}, {"frequency_cm-1": 369, "symmetry": "A", "area_percent_of_strongest": 7, "kinetic_energy_and_motion": "O 85%"}, {"frequency_cm-1": 373, "symmetry": "A", "area_percent_of_strongest": 2, "kinetic_energy_and_motion": "O 58%, Ti 29%"}, {"frequency_cm-1": 390, "symmetry": "A", "area_percent_of_strongest": 2, "kinetic_energy_and_motion": "O 39%, Ti 33%, Mg 26%"}, {"frequency_cm-1": 399, "symmetry": "A", "area_percent_of_strongest": 2, "kinetic_energy_and_motion": "Ti 46%, Mg 29%, O 25%"}, {"frequency_cm-1": 408, "symmetry": "A", "area_percent_of_strongest": 1, "kinetic_energy_and_motion": "Ti 50%, Mg 35%"}, {"frequency_cm-1": 439, "symmetry": "A", "area_percent_of_strongest": 4, "kinetic_energy_and_motion": "O 87%"}, {"frequency_cm-1": 445, "symmetry": "A", "area_percent_of_strongest": 5, "kinetic_energy_and_motion": "O 71%"}, {"frequency_cm-1": 448, "symmetry": "A", "area_percent_of_strongest": 3, "kinetic_energy_and_motion": "O 92%"}, {"frequency_cm-1": 461, "symmetry": "A", "area_percent_of_strongest": 4, "kinetic_energy_and_motion": "O 73%"}, {"frequency_cm-1": 466, "symmetry": "A", "area_percent_of_strongest": 3, "kinetic_energy_and_motion": "O 55%, Ti 28%"}, {"frequency_cm-1": 491, "symmetry": "A", "area_percent_of_strongest": 2, "kinetic_energy_and_motion": "O 92%; stretches Ti–O"}, {"frequency_cm-1": 494, "symmetry": "A", "area_percent_of_strongest": 2, "kinetic_energy_and_motion": "O 89%"}, {"frequency_cm-1": 496, "symmetry": "A", "area_percent_of_strongest": 2, "kinetic_energy_and_motion": "O 89%; stretches Ti–O"}, {"frequency_cm-1": 506, "symmetry": "A", "area_percent_of_strongest": 5, "kinetic_energy_and_motion": "O 89%; stretches Ti–O"}, {"frequency_cm-1": 509, "symmetry": "A", "area_percent_of_strongest": 5, "kinetic_energy_and_motion": "O 97%; stretches Ti–O"}, {"frequency_cm-1": 520, "symmetry": "A", "area_percent_of_strongest": 5, "kinetic_energy_and_motion": "O 95%; stretches Ti–O"}, {"frequency_cm-1": 524, "symmetry": "A", "area_percent_of_strongest": 4, "kinetic_energy_and_motion": "O 93%; stretches Ti–O"}, {"frequency_cm-1": 539, "symmetry": "A", "area_percent_of_strongest": 5, "kinetic_energy_and_motion": "O 79%, Ti 20%; stretches Ti–O"}, {"frequency_cm-1": 566, "symmetry": "A", "area_percent_of_strongest": 1, "kinetic_energy_and_motion": "O 87%; stretches Ti–O"}, {"frequency_cm-1": 581, "symmetry": "A", "area_percent_of_strongest": "<1", "kinetic_energy_and_motion": "O 88%; stretches Ti–O"}, {"frequency_cm-1": 620, "symmetry": "A", "area_percent_of_strongest": "<1", "kinetic_energy_and_motion": "O 70%, Ti 28%; stretches Ti–O"}, {"frequency_cm-1": 690, "symmetry": "A", "area_percent_of_strongest": 49, "kinetic_energy_and_motion": "O 98%; stretches Ti–O"}, {"frequency_cm-1": 733, "symmetry": "A", "area_percent_of_strongest": 4, "kinetic_energy_and_motion": "O 99%; stretches Ti–O"}, {"frequency_cm-1": 773, "symmetry": "A", "area_percent_of_strongest": "<1", "kinetic_energy_and_motion": "O 99%; stretches Ti–O"}], "optical_modes_by_where_symmetry_allows_them": {"Raman and infrared": "57A"}, "mean_electronic_permittivity": 5.08}, "structure": {"cell": {"a": 5.471, "b": 5.535, "c": 7.757, "alpha": 89.87, "beta": 89.9, "gamma": 89.79}, "sites": [["Ca", "1a", 0, 0, 0], ["Ca", "1a", 0.496, 0.4152, 0.4827], ["La", "1a", 0.0098, 0.9339, 0.4813], ["La", "1a", 0.5153, 0.4963, 0.0036], ["Mg", "1a", 0.505, 0.9598, 0.2416], ["Ti", "1a", 0.0053, 0.4599, 0.244], ["Ti", "1a", 0.0151, 0.4632, 0.7406], ["Ti", "1a", 0.5139, 0.9675, 0.7452], ["O", "1a", 0.0736, 0.4408, 0.9878], ["O", "1a", 0.2115, 0.1801, 0.2764], ["O", "1a", 0.2186, 0.1783, 0.7038], ["O", "1a", 0.2862, 0.6606, 0.2832], ["O", "1a", 0.2864, 0.6674, 0.6991], ["O", "1a", 0.4233, 0.94, 0.981], ["O", "1a", 0.5734, 0.9784, 0.5029], ["O", "1a", 0.7216, 0.2417, 0.7828], ["O", "1a", 0.7271, 0.2529, 0.2081], ["O", "1a", 0.7921, 0.7446, 0.7837], ["O", "1a", 0.8045, 0.7418, 0.2008], ["O", "1a", 0.9239, 0.4716, 0.4962]], "relaxed_in": "r²SCAN", "starting_structure": "a calculated one from the Materials Project"}, "ground_state": {"method": "r²SCAN", "program": "dft", "energy_above_hull_meV_per_atom": 14, "magnetic_order": "none"}, "notes_on_the_results": {"notes": ["In the vibration at 74 cm⁻¹, with the largest move of an atom taken as 0.1 Å, the first-order changes of length include −0.16 to +0.18 Å for Ti–O (1.90 to 2.11 Å long, and changing most at 2.00), −0.07 to +0.10 Å for Ca–O (2.34 to 2.80 Å long, and changing most at 2.63) and −0.09 to +0.06 Å for La–O (2.37 to 2.84 Å long, and changing most at 2.61).", "For the three strongest lines, the sites with at least 15% of the kinetic energy are: La1 (21%), Ti2 (19%) and Ti3 (19%) in the A line at 74 cm⁻¹; O7 (28%) and O6 (26%) in the A line at 690 cm⁻¹; none in the A line at 128 cm⁻¹. An element's sites are numbered in the structure's order.", "With a least direct gap of only 2.68 eV in r²SCAN, the Raman strengths are rough, and in our test a gap of 1.2 eV gave ZnO the wrong strongest line. They grow fast as a gap narrows, so any error in the gap shows in them, and a laser of 2.33 eV that is near the real gap, or above it, gives other strengths, by resonance.", "The remaining notes are on the crystal's structure and ground state.", "Learned potentials relaxed some other structures of this formula and put them higher, and DFT didn't calculate them, so one may still be lower."]}, "run_times": {"this_property": ["r²SCAN DFPT Γ-point phonons, permittivity and Born charges with their ground state (20 atoms, 64 k-points, further k-points of its own for the field's response): 2.1 min on 16 vCPUs (Intel Xeon).", "r²SCAN DFPT Raman tensors and χ⁽²⁾ with their ground state (20 atoms, 60 k-points, further k-points of its own for the field's response): 4.1 min on 16 vCPUs (Intel Xeon).", "Together these used 99 vCPU-minutes."]}}